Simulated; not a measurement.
{"formula": "LiAlTeSe", "space_group": "Cc", "property": "relaxed structure and formation energy", "method": {"name": "r²SCAN+rVV10", "program": "dft"}, "notes": ["A learned potential took the relaxation's first steps, and DFT finished it. No distortion of lower symmetry was looked for, except any that an order of spins or orbitals brings, so the crystal may be unstable against one.", "The values with spin–orbit coupling rest on a further run, with no atom moved. All the others leave it out.", "The hull is built from a list of measured and predicted phases of these elements, in the same method. Most of those were relaxed by a learned potential and then loosely by DFT, which in a few left the potential's cell as it was.", "The formation energy is relative to bcc Li, fcc Al, trigonal Te and trigonal Se.", "Our list of phases has no other structure of this formula, so none was compared.", "The gap in r²SCAN+rVV10 is typically 20 to 30% too narrow, by our tests.", "With spin–orbit coupling a gap in r²SCAN+rVV10 is usually too narrow, so it needn't be nearer the real one than the gap without."], "structure": {"cell": {"a": 8.622, "b": 8.643, "c": 6.965, "beta": 126.36}, "sites": [["Li", "4a", 0, 0.142, 0], ["Al", "4a", 0.0285, 0.3851, 0.4988], ["Te", "4a", 0.1539, 0.1313, 0.7495], ["Se", "4a", 0.1347, 0.3887, 0.2482]], "relaxed_in": "r²SCAN+rVV10", "before_relaxation": {"source": "a calculated one, made by putting other elements into a structure from the Materials Project or the Crystallography Open Database and relaxing it with the learned potential PET-OMat", "space_group": "Cc", "cell": {"a": 8.717, "b": 8.73, "c": 7.04, "beta": 126.16}, "sites": [["Li", "4a", 0, 0.142, 0], ["Al", "4a", 0.0292, 0.385, 0.5002], ["Te", "4a", 0.1556, 0.1316, 0.7513], ["Se", "4a", 0.1348, 0.3886, 0.2489]]}}, "values": {"formation_energy_eV_per_atom": -1.026, "energy_above_hull_meV_per_atom": 11, "cohesive_energy_eV_per_atom": 3.67, "band_gap_eV": 2.85, "gap_is_direct": false, "least_direct_gap_eV": 2.87, "density_g_per_cm3": 3.82, "volume_Å3_per_atom": 26.13, "magnetic_order": "none", "formation_energy_with_spin_orbit_eV_per_atom": -1.021, "band_gap_with_spin_orbit_eV": 2.74, "least_direct_gap_with_spin_orbit_eV": 2.74, "dimensions_of_bonding": 3, "is_polar": true, "nearest_neighbours_Å": {"Al–Se": 2.4, "Li–Se": 2.55, "Al–Te": 2.61}, "neighbours": {"Li": "2 Se at 2.55 Å and 2 Te at 2.75 and 2.76 Å [LiSe₂Te₂ tetrahedron, angles 98 to 116°]", "Al": "2 Se at 2.40 and 2.41 Å and 2 Te at 2.61 Å [AlSe₂Te₂ tetrahedron, angles 105 to 112°]", "Te": "2 Al at 2.61 Å and 2 Li at 2.75 and 2.76 Å", "Se": "2 Al at 2.40 and 2.41 Å and 2 Li at 2.55 Å"}, "shortest_distances_of_other_pairs_Å": {"Li–Al": 3.94}, "lowest_mixture_of_other_formulas": [{"formula": "LiAlSe2", "space_group": "Pna2_1", "share_of_atoms": 0.5, "formation_energy_eV_per_atom": -1.247, "structure_is_from": "the Materials Project"}, {"formula": "LiAlTe2", "space_group": "I-42d", "share_of_atoms": 0.5, "formation_energy_eV_per_atom": -0.826, "structure_is_from": "the Materials Project"}], "energy_above_that_mixture_meV_per_atom": 11}, "notes_on_the_results": {"notes": ["Through its 2 Te and 2 Se, Li shares corners with 4 Li (Li–Se/Te–Li 101 to 105°) and 8 Al. Through its 2 Te and 2 Se, Al shares corners with 8 Li and 4 Al (Al–Se/Te–Al 110 to 113°).", "No moments survive from a start with parallel spins.", "The band gap is indirect, from the zone-boundary point k = (0, 1, 0) to Γ. The least direct gap lies at Γ. Here k is in the reciprocal axes of the conventional cell."], "on_the_method": {"known_error": "On compounds with a large volume per atom in our tests, it missed measured formation enthalpies by 0.06 eV per atom and volumes by 1.7% on average. Its competing phases and elements may have used any of our builds. Put on one zero, their energies agreed within 0.13 meV per atom in nine of ten, but about one magnetic run in fifty ended in another state."}}, "run_times": {"relaxation_and_ground_state": ["The learned potential PET-MAD, first guess at the structure, which DFT may not use (8 atoms): 21 s on 4 vCPUs (AMD EPYC).", "r²SCAN+rVV10 single point, 2 runs (8 atoms): 14 s (200 k-points) and 20 s (48 k-points, spin-polarised) on 4 vCPUs.", "r²SCAN+rVV10 relaxation (8 atoms, 48 k-points, 5 steps): 15 s on 4 vCPUs (Intel Xeon 6975P-C).", "r²SCAN+rVV10 single point with band energies (8 atoms, 48 k-points, bands at 106 k-points): 9 s on 16 vCPUs (Intel Xeon).", "r²SCAN+rVV10 single point with band energies (8 atoms, 48 k-points, bands at 34 k-points): 24 s on 4 vCPUs (Intel Xeon).", "r²SCAN+rVV10 single point (8 atoms, 32 k-points): 6 s on 4 vCPUs (AMD EPYC).", "r²SCAN+rVV10+SOC single point with band energies, 2 runs (8 atoms, 32 k-points): 7 s (bands at 10 k-points) and 18 s (with a search for the band edges over many further k-points) on 16 vCPUs (Intel Xeon).", "Together these used 16 vCPU-minutes."]}}